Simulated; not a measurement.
{"formula": "Sc2Zr8O19", "space_group": "P-4m2", "property": "refractive index and optical absorption", "method": {"name": "r²SCAN by independent particles, moved to HSE06's gap, without excitons, local fields, phonons or spin–orbit coupling", "program": "dft", "known_error": "In our tests on 54 crystals with direct gaps over 1.2 eV, it missed the refractive index measured below the gap by 3% on average, while Abbe numbers were about a quarter too high, and absorption near the edge was often only half the measured."}, "notes": ["The remaining notes are on the crystal's structure and ground state.", "The gap in r²SCAN is typically 20 to 30% too narrow, by our tests."], "values": {"refractive_index_at_long_wavelengths": 2.15, "electronic_permittivity": 4.62, "refractive_index_at_589_nm": 2.19, "refractive_index_at_589_nm_by_polarisation": {"across c": 2.22, "along c": 2.15}, "birefringence_at_long_wavelengths": 0.064, "birefringence_at_589_nm": 0.069, "abbe_number": 38, "onset_of_direct_absorption_at_1_per_μm_eV": 5.12, "onset_above_band_gap_eV": 0.99, "onset_of_direct_absorption_at_10_per_μm_eV": 5.7, "direct_absorption_at_589_nm_per_μm": 0, "efficiency_of_an_ideal_solar_cell_0.5_μm_thick_by_direct_absorption_percent": 0.0}, "structure": {"cell": {"a": 3.597, "c": 25.477}, "sites": [["Sc", "2g", 0, 0.5, 0.4479], ["Zr", "2g", 0, 0.5, 0.05], ["Zr", "2g", 0, 0.5, 0.2519], ["Zr", "2g", 0, 0.5, 0.6458], ["Zr", "2g", 0, 0.5, 0.8495], ["O", "1a", 0, 0, 0], ["O", "1b", 0.5, 0.5, 0], ["O", "1c", 0.5, 0.5, 0.5], ["O", "2e", 0, 0, 0.1048], ["O", "2e", 0, 0, 0.2091], ["O", "2e", 0, 0, 0.313], ["O", "2e", 0, 0, 0.4172], ["O", "2f", 0.5, 0.5, 0.0962], ["O", "2f", 0.5, 0.5, 0.1939], ["O", "2f", 0.5, 0.5, 0.2934], ["O", "2f", 0.5, 0.5, 0.3942]], "relaxed_in": "r²SCAN", "starting_structure": "a calculated one from the Alexandria database"}, "ground_state": {"method": "r²SCAN", "program": "dft", "energy_above_hull_meV_per_atom": 77, "magnetic_order": "none"}, "notes_on_the_results": {"notes": ["Every transition is moved up by 1.05 eV, which makes the least direct gap 4.25 eV, as in HSE06. The band gap in HSE06 is 4.13 eV, and without phonons nothing is absorbed between the two.", "The transition across r²SCAN's least direct gap, at A, is forbidden or nearly so: its Kane energy 2|p|²/m is under 0.01 eV. No transition at that point up to 3.0 eV higher has a mean Kane energy of 1 eV.", "Direct absorption that is under 1 per μm, but can still matter in a thick piece, begins at the least direct gap of 4.25 eV.", "Some polarisation reaches 1 per μm at 5.09 eV, and at 5.29 eV all of them do, a spread of 0.20 eV. By axis, it is first reached at 5.29 eV across c and 5.09 eV along c.", "Up to 11 eV, the mean ε₂, smoothed, has a peak of 9.7 at 9.6 eV.", "The onsets share the error of HSE06's gap. In our tests on crystals other than halides to which it gave 4 to 6 eV, HSE06 missed 14 measured band gaps by 0.4 eV on average, nearly always too narrow, and 28 edges of absorption by as much, either way."]}, "run_times": {"this_property": ["HSE06 single point with band energies (29 atoms, 32 k-points, bands at 4 k-points): 1.9 min on 16 vCPUs (AMD EPYC).", "r²SCAN single point with independent-particle optics, 2 runs (29 atoms, 64 k-points): 45 s (1 k-point for the optics, 93 empty bands) and 14 min (127 empty bands) on 4 vCPUs (AMD EPYC).", "Together these used 91 vCPU-minutes."]}}